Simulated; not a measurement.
{"formula": "Zr3Rh", "space_group": "Cmcm", "property": "relaxed structure and formation energy", "method": {"name": "r²SCAN", "program": "dft", "known_error": "On alloys and other crystals with few anions or none in our tests, it missed measured formation enthalpies by 0.05 eV per atom and volumes by 1.5% on average. Its competing phases and elements may have used one too. Put on one zero, their energies agreed within 0.13 meV per atom in nine of ten, but about one magnetic run in fifty ended in another state."}, "notes": ["A learned potential took the relaxation's first steps, and DFT finished it. No distortion of lower symmetry was looked for, except any that an order of spins or orbitals brings, so the crystal may be unstable against one.", "The hull is built from a list of measured and predicted phases of these elements, in the same method. Most of those were relaxed by a learned potential and then loosely by DFT, which in a few left the potential's cell as it was.", "In our tests the cohesive energies of 22 transition metals missed by 0.4 eV per atom on average, and a compound carries its elements' errors in proportion.", "The states at the Fermi level are averaged over about 0.1 eV.", "A label such as Zr1 counts that element's sites, in the structure's order.", "The formation energy is relative to ω-Zr (lower in r²SCAN than its usual form) and fcc Rh."], "structure": {"cell": {"a": 3.298, "b": 10.888, "c": 9.297}, "sites": [["Zr", "4c", 0, 0.0784, 0.25], ["Zr", "8f", 0, 0.368, 0.0488], ["Rh", "4c", 0, 0.7788, 0.25]], "relaxed_in": "r²SCAN", "before_relaxation": {"source": "a calculated one from the Alexandria database", "space_group": "Cmcm", "cell": {"a": 3.31, "b": 10.874, "c": 9.329}, "sites": [["Zr", "4c", 0, 0.0753, 0.25], ["Zr", "8f", 0, 0.3678, 0.0465], ["Rh", "4c", 0, 0.7777, 0.25]]}}, "values": {"formation_energy_eV_per_atom": -0.445, "energy_above_hull_meV_per_atom": 0, "cohesive_energy_eV_per_atom": 6.07, "band_gap_eV": 0.0, "states_at_fermi_level_per_eV_per_atom": 0.98, "unenhanced_sommerfeld_coefficient_mJ_per_K2_per_mol_of_atoms": 2.3, "density_g_per_cm3": 7.49, "volume_Å3_per_atom": 20.86, "magnetic_order": "none", "dimensions_of_bonding": 3, "is_polar": false, "nearest_neighbours_Å": {"Zr–Rh": 2.68}, "neighbours": {"Zr1": "3 Rh (2 at 2.74 and 1 at 3.26 Å, the nearest two 74° apart) and 12 Zr at 3.28 to 3.67 Å", "Zr2": "3 Rh (2 at 2.68 and 1 at 3.21 Å, the nearest two 76° apart) and 11 Zr at 3.01 to 3.74 Å", "Rh": "9 Zr (6 at 2.68 to 2.74 and 3 at 3.21 to 3.26 Å)"}, "shortest_distances_of_other_pairs_Å": {"Rh–Rh": 3.3}, "lowest_mixture_of_other_formulas": [{"formula": "Zr7Rh3", "space_group": "P6_3mc", "share_of_atoms": 0.833, "formation_energy_eV_per_atom": -0.532, "structure_is_from": "Alexandria"}, {"formula": "Zr", "share_of_atoms": 0.167}], "energy_above_that_mixture_meV_per_atom": -2}, "measured": ["Measured on Zr75Rh25 (amorphous): Sommerfeld coefficient 5.4 mJ/(K²·mol of atoms) (metallic glass, specific heat).", "Measured on Zr75Rh25 (amorphous): Sommerfeld coefficient 5.1 mJ/(K²·mol of atoms) (low-temperature heat capacity).", "Measured on Zr75Rh25 (phase not stated): band gap 0 eV (a metal, no gap).", "Measured on Zr3Rh (amorphous): density 7.5 g/cm³ (melt-spun metallic glass, nominal composition).", "Measured on Zr3Rh (amorphous): density 7.56 g/cm³ (melt-spun metallic glass, nominal composition).", "Measured on Zr3Rh (amorphous): density 7.53 g/cm³ (melt-spun metallic glass, nominal composition)."], "notes_on_the_results": {"notes": ["Another structure of this formula, one from the Materials Project in space group I-42m, lies 3 meV per atom above the crystal, which counts as a tie, and has nearly the same volume.", "The relaxed crystal is itself among the listed phases, one built by analogy.", "No lower state came from starting with parallel or opposed spins."]}, "run_times": {"relaxation_and_ground_state": ["The learned potential PET-MAD, first guess at the structure, which DFT may not use (8 atoms): 14 s on 4 vCPUs (AMD EPYC).", "r²SCAN single point, 17 runs (8 atoms): from 7 s (192 k-points, light settings) to 30 s (192 k-points, spin-polarised, light settings) on 4 vCPUs (AMD EPYC), summing to 5.6 min.", "r²SCAN single point, 2 runs (16 atoms, 96 k-points, spin-polarised, light settings): 15 to 19 s each on 16 vCPUs (AMD EPYC).", "r²SCAN relaxation (8 atoms, 288 k-points, 7 steps): 13 s on 16 vCPUs (AMD EPYC).", "r²SCAN single point with band energies (8 atoms, 288 k-points, bands at 238 k-points): 13 s on 16 vCPUs (AMD EPYC).", "Together these used 39 vCPU-minutes."]}}